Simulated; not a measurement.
{"formula": "AgIn2PSe2", "space_group": "I-4m2", "property": "point defect", "of": {"defect": "Sr on Ag's site"}, "method": {"name": "r²SCAN+rVV10 supercell at one k-point, searched from several starting structures in PBEsol, corrected for its size, and set against HSE06's band edges", "program": "VASP 6.6.1, with our DFT code for the band edges and the permittivity, and pydefect 0.10.1 for the correction", "known_error": "Twenty donors' levels were 0.15 eV from measured ones on average, but the seven deeper than 0.1 eV were 0.4 off and the worst 1.4; formation energies were 0.5 eV off for Schottky and Frenkel pairs, nearly all in halides, and a like calculation of neutral oxygen vacancies was 0.8 eV off."}, "notes": ["Charges from +1 to −1 were calculated, in a supercell of 54 atoms whose images lie 12.5 Å apart. There, at one mean-value k-point, away from Γ, VASP relaxed eleven defect structures with PBEsol, and then, with r²SCAN+rVV10, the best at each charge that the defect held. A relaxation stops, often at its first step in the second functional, once it is predicted to gain under 4 meV more in the first or 8 meV in the second, and that gain is counted. One that runs out of steps may have up to 50 meV left. The size correction (after Kumagai and Oba) uses a static permittivity of 10.1 to 11.3 by axis, from our DFT code's perturbation theory with r²SCAN. That functional gives this crystal a direct gap of only 0.37 eV, so the permittivity is a rough one, from a coarse k-mesh that avoids the points of high symmetry.", "Only the nearest neighbours are listed, so longer bonds may be left out.", "The remaining notes are on the crystal's structure and ground state.", "r²SCAN+rVV10 puts Cu's and Ag's filled d levels too high, so such a compound's gap is typically 0.6 to 1.1 eV too narrow, and can close."], "caution": "Some of these results are doubtful; see the notes after them.", "values": {"host_band_gap_eV": 0.86, "stable_charges": [1, 0], "transition_levels": [{"charges": "+1/0", "above_valence_band_eV": 0.85, "below_conduction_band_eV": 0.01, "kind": "shallow donor"}], "formation_energy_with_fermi_level_at_valence_band_top_eV": {"+1": 0.67, "0": 1.52}, "formation_energy_with_fermi_level_in_mid_gap_eV": 1.1, "growth_for_these_energies": {"favours_the_defect": "most", "chemical_potentials_from_elements_at_0_K_eV": {"Sr": -4.35, "Ag": 0.0}, "in_equilibrium_with": ["the phases into which the crystal would decompose, in its place", "elemental Ag", "solid AgP₂ from the Materials Project", "solid InP from the Materials Project", "solid AgIn₅Se₈ (structure by analogy)", "solid SrIn₂Se₄ from the Materials Project"]}}, "structure": {"cell": {"a": 4.18, "c": 18.456}, "sites": [["Ag", "2a", 0, 0, 0], ["In", "4e", 0, 0, 0.3289], ["P", "2c", 0, 0.5, 0.25], ["Se", "4f", 0, 0.5, 0.5865]], "relaxed_in": "r²SCAN+rVV10", "starting_structure": "a calculated one, made by putting other elements into a structure from the Materials Project or the Crystallography Open Database and relaxing it with the learned potential PET-OMat"}, "ground_state": {"method": "r²SCAN+rVV10", "program": "our DFT code", "energy_above_hull_meV_per_atom": 16, "magnetic_order": "none"}, "notes_on_the_results": {"notes": ["Aligned by the mean electrostatic potential, HSE06's valence-band top lies 0.34 eV below r²SCAN+rVV10's, and its conduction-band bottom 0.20 eV above r²SCAN+rVV10's, whose gap is 0.31 eV with the supercell's settings. Unless it is said below, a deep level stays put while those edges move, so its depth changes by that edge's shift.", "The level (+1/0) is shallow: no deeper state of its electron was found by a search that began in PBEsol, and a hydrogen-like model with a calculated band mass of 0.088 free-electron masses binds it by roughly 0.01 eV.", "At a charge of +1, it has 4 Se at 2.85 to 2.91 Å, where Ag had 4 Se at 2.63 Å.", "These energies put the crystal 16 meV per atom above its competing phases of other formulas, which is within the functional's error, so it is taken as level with them, which narrows the chemical potentials' range or fixes them.", "At a charge of −1 the extra electrons spread widely from each of the search's usual starting structures that settled in PBEsol, whose conduction band lies too low. So four distorted starting structures were relaxed again at a k-point where that band lies 0.72 eV higher. The lowest structure that kept those electrons localised was relaxed in r²SCAN+rVV10 at the usual k-point, and kept them there too.", "With the Fermi level at the valence-band top, the formation energy is 3.86 eV at a charge of −1. By these runs that charge is never stable, and in a larger cell the defect may not keep it."]}, "run_times": {"this_property": ["Our DFT code, r²SCAN single point, 2 runs (6 atoms): 8 s (64 k-points) and 12 s (243 k-points) on 4 vCPUs (AMD EPYC).", "Our DFT code, r²SCAN single point with band energies, 4 runs (6 atoms): from 8 s (147 k-points, bands at 4 k-points) to 20 s (144 k-points, bands at 92 k-points) on 4 vCPUs (AMD EPYC), summing to 49 s.", "Our DFT code, HSE06 single point, 2 runs (6 atoms, 147 k-points): 35 to 42 s each on 16 vCPUs (AMD EPYC).", "Our DFT code, r²SCAN DFPT permittivity and Born charges with their ground state (6 atoms, 64 k-points): 3.1 min on 4 vCPUs (AMD EPYC).", "Our DFT code, r²SCAN DFPT Γ-point phonons with their ground state (6 atoms, 64 k-points): 12 min on 4 vCPUs (AMD EPYC).", "pydefect, finite-size charge corrections, 11 runs: 2 to 3 s each on 4 vCPUs (AMD EPYC), summing to 23 s.", "Its runs, timed or not, include those on the perfect crystal, and any on an element, but not those behind its hull of competing phases."]}}